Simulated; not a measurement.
{"formula": "SrAgBiSe3", "space_group": "P2_1/m", "property": "band gap under pressure", "method": {"name": "r²SCAN+rVV10, from cells of slightly less and more volume with the shape and atoms relaxed, at 0 K", "program": "dft", "known_error": "In our tests of r²SCAN on nine mostly stiff crystals without moments, the gap's dE/d ln V was on average 1.0 eV from the measured one and its dE/dP 7 meV per GPa, though a soft crystal's error per GPa can be many times that."}, "notes": ["The slopes leave out spin–orbit coupling, which can change them.", "The remaining notes are on the crystal's structure and ground state.", "r²SCAN+rVV10 puts Cu's and Ag's filled d levels too high, so such a compound's gap is typically 0.6 to 1.1 eV too narrow, and can close.", "With spin–orbit coupling a gap in r²SCAN+rVV10 is usually too narrow, so it needn't be nearer the real one than the gap without."], "values": {"gap_slope_with_pressure_meV_per_GPa": 50.0, "gap_slope_with_log_volume_eV": -2.21, "least_direct_gap_slope_with_log_volume_eV": -2.83, "hydrostatic_bulk_modulus_GPa": 44.2}, "structure": {"cell": {"a": 8.529, "b": 4.209, "c": 9.273, "beta": 103.56}, "sites": [["Ag", "2e", 0.0853, 0.25, 0.0844], ["Sr", "2e", 0.1922, 0.25, 0.746], ["Bi", "2e", 0.6749, 0.25, 0.6599], ["Se", "2e", 0.0954, 0.25, 0.3795], ["Se", "2e", 0.5682, 0.25, 0.34], ["Se", "2e", 0.7475, 0.25, 0.9915]], "relaxed_in": "r²SCAN+rVV10", "starting_structure": "a calculated one from the Alexandria database"}, "ground_state": {"method": "r²SCAN+rVV10", "program": "dft", "energy_above_hull_meV_per_atom": 31, "band_gap_eV": 1.19, "band_gap_with_spin_orbit_eV": 0.6, "magnetic_order": "none"}, "notes_on_the_results": {"notes": ["With 2% less and more volume (steps of 0.02 in ln V), and the shape and atoms relaxed, the pressure changes by +0.92 and −0.85 GPa, which is a bulk modulus of 44.2 GPa. Each 1% of volume changes a by 0.57%, b by 0.21% and c by 0.20%, and the angles too.", "The r²SCAN+rVV10 gap changes by +41 meV when squeezed and by −48 meV when stretched, so dE/d ln V is −2.21 eV and dE/dP is 50.0 meV per GPa.", "The least direct gap changes by +55 meV when squeezed and by −59 meV when stretched, so its dE/d ln V is −2.83 eV and its dE/dP is 64.0 meV per GPa."]}, "run_times": {"this_property": ["r²SCAN+rVV10 relaxation in a fixed cell, 9 runs (12 atoms, 120 k-points): from 17 s (3 steps) to 36 s (5 steps) on 16 vCPUs (AMD EPYC), summing to 4.0 min.", "r²SCAN+rVV10 single point with band energies, 3 runs (12 atoms): from 10 s (36 k-points, bands at 46 k-points) to 15 s (30 k-points, bands at 46 k-points) on 16 vCPUs (AMD EPYC), summing to 35 s.", "Together these used 74 vCPU-minutes."]}}